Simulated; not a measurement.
{"formula": "GdI2Cl", "space_group": "C2/m", "property": "magnetic ground state among collinear orders", "method": {"name": "r²SCAN+rVV10", "program": "dft", "known_error": "On compounds whose moments are Gd's in our tests, it told rightly whether a magnet has a net moment or is an antiferromagnet in 74 of 88, and gave a net moment to 14 of the 68 antiferromagnets. Its competing phases and elements may have used any of our builds. Put on one zero, their energies agreed within 0.13 meV per atom in nine of ten, but about one magnetic run in fifty ended in another state."}, "notes": ["The moments are spins alone, and a site's is that within a sphere whose radius is about 0.4 of its atom's shortest bond.", "The values with spin–orbit coupling rest on a further run, with no atom moved and the spins started along c. All the others leave it out.", "The gap of a halide in r²SCAN+rVV10 is typically 25 to 35% too narrow, by our tests.", "With spin–orbit coupling a gap in r²SCAN+rVV10 is usually too narrow, so it needn't be nearer the real one than the gap without."], "caution": "Some of these results are doubtful; see the notes after them.", "values": {"magnetic_order": "antiferromagnetic", "kind_of_order_is_decided_in_this_method": true, "net_moment_μB_per_formula_unit": 0.0, "site_moments_μB": {"Gd": [6.95, -6.95]}, "with_spin_orbit": {"sizes_of_spin_moments_μB": {"Gd": 6.93}}, "without_it_on_the_same_k_points": {"sizes_of_spin_moments_μB": {"Gd": 6.95}}, "list_of_orders": [{"order": "spins opposed in all of the Gd–Gd pairs at 4.03 Å, all at 4.39 Å and 1/3 at 7.30 Å", "energy_meV_per_magnetic_atom": -1.5}, {"order": "the ground state's order (spins opposed in all of the Gd–Gd pairs at 4.03 Å, all at 4.39 Å and none at 7.30 Å)", "energy_meV_per_magnetic_atom": -1.5}, {"order": "spins opposed in all of the Gd–Gd pairs at 4.03 Å, half at 4.39 Å and 2/3 at 7.30 Å", "energy_meV_per_magnetic_atom": -1.1}, {"order": "spins opposed in all of the Gd–Gd pairs at 4.03 Å, half at 4.39 Å and 1/3 at 7.30 Å", "energy_meV_per_magnetic_atom": -1.1}, {"order": "parallel spins", "energy_meV_per_magnetic_atom": 0}]}, "structure": {"cell": {"a": 7.574, "b": 12.484, "c": 7.29, "beta": 108.85}, "sites": [["Gd", "4g", 0, 0.1612, 0], ["I", "8j", 0.2492, 0.168, 0.745], ["Cl", "4i", 0.1926, 0, 0.2158]], "relaxed_in": "r²SCAN+rVV10", "starting_structure": "a calculated one, made by putting other elements into a structure from the Materials Project or the Crystallography Open Database and relaxing it with the learned potential PET-OMat"}, "ground_state": {"method": "r²SCAN+rVV10", "program": "dft", "energy_above_hull_meV_per_atom": 38}, "notes_on_the_results": {"notes": ["By their coarse meshes of k-points, the list's energies can be several meV off.", "Spins are opposed in all of the Gd–Gd pairs at 4.02 Å and in all at 4.39 Å. The spins form alternating (010) layers, 2.2 to 4.0 Å apart.", "This is the lowest state found from 17 collinear starts. The list's distances and energies, per Gd, are from rougher runs with fewer k-points, on the structure relaxed from parallel spins. With the two compared states relaxed and with the full k-points, this state lies 1.5 meV per Gd below parallel spins. The list leaves out further states, from −0.8 up."]}}